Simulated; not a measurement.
{"material": "amorphous SiO₂/largely crystalline HfO₂ with an oxide layer of 75% Pm and 25% Eu", "family": "dipole layers between amorphous silica and largely crystalline hafnia", "design": {"dopant": "Eu", "codopant": "Pm", "share": 75}, "added_cations_1e14_per_cm2": {"Eu": 1.81, "Pm": 5.44}, "method": "Learned potentials made this structure. NEP89 quenched the two films, and PET-MAD relaxed them, and then, with every mass set to 25 u, melted the middle of the stack at 5000 K, held it at 3200 K for 4.5 ps, cooled it to 1400 K in 9 ps and then to 100 K, and relaxed it. r²SCAN in VASP at 420 eV (PAW, Γ point, dipole correction) then relaxed it for up to 12 steps, towards 0.12 eV/Å. Atoms tagged 0 stayed where the potentials put them, and those tagged 2 moved as one body. A threshold shift is the vacuum step of a blank, which is the same stack with a layer of HfO₂, less this stack's. The learned potential is poor for open 4f shells, so it melted Y in place of Eu, and only the DFT relaxation tells the two apart. There Eu is trivalent, with its 4f electrons held in the core, so their levels are left out of the gap. The learned potential is poor for open 4f shells, so it melted La in place of Pm, and only the DFT relaxation tells the two apart. There Pm is trivalent, with its 4f electrons held in the core, so their levels are left out of the gap. Our DFT code has no PAW file of Eu, Gd or Yb with 4f in the core, so VASP calculated these cells. The undoped ones are our DFT code's.", "check_against_measurements": "This method missed its check: for six elements, differences between mean shifts were 0.32 V off, where 0.25 was allowed and predicting no change gives 0.44. That supports a large change's direction, and not its size. The other quantities are unchecked. No measured shift was compared for Eu. No measured shift was compared for Pm.", "limits": "There is no silicon channel, gate metal or fixed charge, and the layer was put at the interface by hand. The potentials have no explicit long-range electrostatics. PET-MAD's energies favour large dipoles more than r²SCAN's do, so it probably exaggerates differences between layers. The slab's free faces can set its gap. The melt's height is fixed by an assumed volume for each oxide, which the added thickness mostly repeats.", "note": "This is one small glass. Its step scatters from glass to glass by 0.6 to 1.2 V, depending on the layer, so only the mean of many is a prediction. A state's shares are of its weight inside VASP's PAW spheres, and another division would give other shares.", "caution": "Some of these results are doubtful; see the notes after them.", "zero_of_the_shifts": "The blank only adds HfO₂ to HfO₂, which should shift nothing, yet its vacuum step lies 0.26 ± 0.05 V from that of the stack with no layer, for an unknown cause. So the zero of these shifts is unsure by about that much, and those from the blank were mostly more negative than the measured ones.", "threshold_shift_of_all_cells_V": {"mean": -0.5, "standard_error": 0.063, "cells": 128, "mean_from_the_stack_with_no_layer": -0.236}, "r2SCAN": {"vacuum_step_hafnia_less_silica_eV": -2.023, "slab_gap_eV": 3.89, "highest_filled_state_shares": {"Si": 0.0, "O": 0.88, "Hf": 0.01, "Pm": 0.11, "Eu": 0.0}, "lowest_empty_state_shares": {"Si": 0.0, "O": 0.14, "Hf": 0.86, "Pm": 0.0, "Eu": 0.0}, "threshold_shift_V": 0.244, "largest_force_left_eV_per_angstrom": 0.332, "dopants": {"Eu": {"effective_coordination_number": 5.17, "oxygen_bond_angstrom": 2.297, "share_of_its_oxygens_on_Si": 0.78, "share_of_its_oxygens_on_Hf": 0.22}, "Pm": {"effective_coordination_number": 5.5, "oxygen_bond_angstrom": 2.372, "share_of_its_oxygens_on_Si": 0.4, "share_of_its_oxygens_on_Hf": 0.63}}, "Si_O_Si_bridges": 41, "oxygens_on_one_Si": 14, "O_O_bonds": 0}, "structure_from_the_learned_potentials": {"cell_angstrom": [10.5, 10.5, 29.0], "elements": "Si O O Si O O O O O O O O O O Si O O O O Si O Si O Si O O O Si O O Si O Si Si O O O O O Si O O Si Si Si Si Si O O O O O O Si Si O O O Si Si Si Si O O O O O O Si Si O O O O O Hf O O Hf Hf O O O Hf Hf O Hf O Hf O O Hf O O O O O O O O O O Hf Hf O Hf O Hf Hf Hf O O Hf O O O O O O O O Hf O O O O O O Hf O O Hf O Hf Hf O Hf O Hf Hf Hf O O O Pm O O O O Eu Pm O Pm Pm O O Eu Pm O Pm O O O O", "tags": "01100000110010110111111101010010011001101110101111100110110000110000011012222112121222122211122222122121112111112111221112112121122211112221212211111111111111111111", "positions_angstrom": [[5.218, 5.362, 7.77], [0.798, 6.521, 11.933], [0.369, 4.24, 9.308], [4.324, 3.213, 5.881], [1.137, 1.319, 5.697], [6.629, 0.207, 5.899], [0.399, 10.289, 7.851], [4.559, 6.758, 7.211], [2.909, 4.33, 9.679], [5.341, 1.667, 16.754], [2.836, 3.386, 5.239], [2.194, 7.564, 6.427], [3.842, 6.609, 10.931], [7.838, 1.337, 8.017], [1.712, 3.378, 9.135], [9.351, 6.173, 9.923], [4.456, 1.588, 6.01], [0.163, 0.038, 11.402], [10.391, 7.525, 17.103], [0.306, 1.658, 11.095], [5.329, 5.282, 9.37], [4.463, 9.766, 9.18], [3.762, 0.225, 10.267], [6.914, 1.236, 11.825], [0.028, 6.51, 5.278], [9.076, 9.512, 9.503], [10.154, 7.907, 7.432], [10.325, 7.128, 10.849], [5.563, 3.87, 5.005], [4.366, 4.037, 7.304], [4.467, 0.978, 15.512], [4.326, 9.26, 6.058], [7.028, 4.199, 5.707], [9.465, 4.899, 8.905], [9.412, 8.237, 11.719], [3.38, 8.829, 8.423], [7.637, 2.713, 5.915], [5.401, 8.696, 9.995], [5.519, 0.496, 12.183], [1.472, 2.885, 5.975], [4.556, 4.195, 11.774], [6.071, 7.371, 12.251], [4.895, 7.807, 11.276], [0.607, 7.782, 6.109], [3.156, 5.857, 15.297], [0.201, 0.11, 6.23], [9.242, 9.743, 11.121], [8.245, 3.826, 9.086], [0.371, 2.444, 12.513], [6.859, 1.858, 10.324], [3.956, 8.911, 12.161], [1.792, 2.91, 7.567], [9.182, 0.542, 5.918], [4.136, 5.042, 10.486], [8.107, 2.226, 9.356], [9.522, 5.233, 7.328], [8.036, 0.03, 11.872], [1.549, 2.093, 10.131], [10.381, 8.952, 8.664], [7.81, 1.194, 6.415], [5.103, 0.162, 6.451], [3.623, 8.076, 6.997], [0.69, 8.1, 9.79], [9.446, 1.88, 10.202], [5.194, 0.178, 8.059], [0.514, 9.245, 5.394], [6.644, 5.122, 7.002], [0.252, 3.848, 5.502], [9.777, 5.136, 5.741], [3.982, 0.07, 11.871], [3.579, 5.967, 16.848], [8.309, 4.967, 5.019], [9.217, 4.773, 18.047], [5.442, 8.413, 22.17], [5.443, 5.694, 21.986], [1.945, 6.948, 23.568], [1.944, 5.695, 21.986], [3.892, 1.814, 19.503], [8.902, 5.551, 19.922], [5.44, 1.693, 23.559], [5.603, 9.847, 18.17], [3.69, 0.4, 23.924], [3.753, 7.17, 14.521], [7.191, 9.531, 22.456], [0.192, 4.286, 22.474], [1.939, 3.168, 22.177], [0.161, 5.726, 16.534], [7.189, 2.84, 23.994], [8.939, 1.693, 23.562], [8.942, 3.171, 22.181], [5.925, 4.77, 17.965], [5.631, 5.663, 19.734], [7.188, 9.726, 20.347], [7.191, 8.095, 23.99], [1.935, 0.445, 21.973], [8.946, 5.699, 21.992], [8.939, 0.446, 21.973], [1.944, 8.415, 22.17], [10.466, 6.879, 19.978], [0.19, 2.84, 23.995], [5.44, 0.442, 21.972], [7.1, 1.49, 19.144], [3.692, 4.283, 22.466], [0.347, 8.463, 18.813], [0.205, 4.389, 20.35], [7.274, 5.395, 16.467], [3.694, 8.097, 23.989], [2.059, 0.716, 19.78], [7.409, 1.741, 16.999], [0.115, 3.119, 18.7], [2.193, 7.463, 18.979], [3.695, 4.866, 20.039], [5.443, 6.947, 23.569], [1.732, 2.126, 18.207], [4.685, 1.999, 14.262], [3.638, 9.875, 20.295], [7.189, 0.398, 23.929], [3.695, 5.652, 23.941], [5.193, 7.435, 18.988], [8.942, 9.511, 18.398], [8.518, 0.972, 15.587], [3.693, 9.531, 22.452], [7.229, 4.463, 20.399], [1.694, 9.932, 18.188], [7.193, 5.652, 23.946], [0.945, 9.467, 14.792], [8.943, 8.418, 22.178], [0.176, 9.762, 20.362], [8.903, 0.539, 19.803], [5.442, 3.167, 22.174], [0.2, 5.652, 23.949], [1.939, 1.693, 23.561], [7.376, 3.389, 15.973], [5.382, 0.502, 19.825], [7.051, 8.49, 18.501], [7.044, 7.473, 16.734], [0.194, 9.533, 22.454], [0.187, 0.398, 23.929], [8.945, 6.95, 23.574], [1.823, 5.761, 19.839], [7.192, 4.285, 22.471], [9.291, 1.782, 18.007], [3.69, 2.841, 23.99], [0.197, 8.096, 23.988], [3.699, 3.406, 17.612], [2.808, 0.679, 12.733], [1.523, 6.048, 15.104], [9.099, 5.32, 15.425], [0.14, 1.727, 20.155], [2.326, 2.446, 13.938], [0.444, 0.472, 16.252], [0.578, 2.692, 15.332], [3.728, 8.422, 17.529], [5.958, 8.017, 14.375], [3.505, 4.357, 14.732], [1.378, 4.768, 18.046], [5.533, 3.866, 13.626], [9.142, 2.991, 14.245], [7.53, 6.897, 19.602], [1.758, 8.164, 13.299], [6.27, 5.626, 14.805], [2.894, 1.307, 15.856], [4.799, 9.896, 15.377], [7.219, 2.452, 12.858]]}, "structure_after_r2SCAN": {"cell_angstrom": [10.5, 10.5, 29.0], "elements": "Si O O Si O O O O O O O O O O Si O O O O Si O Si O Si O O O Si O O Si O Si Si O O O O O Si O O Si Si Si Si Si O O O O O O Si Si O O O Si Si Si Si O O O O O O Si Si O O O O O Hf O O Hf Hf O O O Hf Hf O Hf O Hf O O Hf O O O O O O O O O O Hf Hf O Hf O Hf Hf Hf O O Hf O O O O O O O O Hf O O O O O O Hf O O Hf O Hf Hf O Hf O Hf Hf Hf O O O Pm O O O O Eu Pm O Pm Pm O O Eu Pm O Pm O O O O", "tags": "01100000110010110111111101010010011001101110101111100110110000110000011012222112121222122211122222122121112111112111221112112121122211112221212211111111111111111111", "positions_angstrom": [[5.218, 5.362, 7.77], [0.788, 6.38, 11.849], [0.307, 4.196, 9.307], [4.324, 3.213, 5.881], [1.137, 1.319, 5.697], [6.629, 0.207, 5.899], [0.399, 10.289, 7.851], [4.559, 6.758, 7.211], [2.839, 4.367, 9.638], [5.486, 1.428, 16.533], [2.836, 3.386, 5.239], [2.194, 7.564, 6.427], [3.822, 6.606, 10.931], [7.838, 1.337, 8.017], [1.669, 3.375, 9.125], [9.309, 6.165, 9.891], [4.456, 1.588, 6.01], [0.15, 0.007, 11.36], [10.589, 6.822, 16.919], [0.289, 1.622, 11.08], [5.289, 5.254, 9.38], [4.454, 9.773, 9.166], [3.732, 0.233, 10.23], [6.92, 1.125, 11.767], [0.028, 6.51, 5.278], [9.061, 9.475, 9.485], [10.154, 7.907, 7.432], [10.322, 7.077, 10.81], [5.563, 3.87, 5.005], [4.366, 4.037, 7.304], [4.556, 0.802, 15.28], [4.326, 9.26, 6.058], [7.028, 4.199, 5.707], [9.422, 4.883, 8.893], [9.436, 8.174, 11.703], [3.38, 8.829, 8.423], [7.637, 2.713, 5.915], [5.387, 8.702, 9.975], [5.518, 0.403, 12.104], [1.472, 2.885, 5.975], [4.355, 4.135, 11.773], [6.11, 7.402, 12.163], [4.88, 7.815, 11.251], [0.607, 7.782, 6.109], [3.399, 5.755, 15.139], [0.201, 0.11, 6.23], [9.253, 9.67, 11.102], [8.197, 3.818, 9.084], [0.368, 2.374, 12.531], [6.829, 1.817, 10.301], [3.866, 8.888, 12.103], [1.792, 2.91, 7.567], [9.182, 0.542, 5.918], [4.06, 5.039, 10.467], [8.086, 2.217, 9.355], [9.522, 5.233, 7.328], [8.023, -0.075, 11.82], [1.525, 2.093, 10.129], [10.381, 8.952, 8.664], [7.81, 1.194, 6.415], [5.103, 0.162, 6.451], [3.623, 8.076, 6.997], [0.691, 8.078, 9.78], [9.414, 1.882, 10.228], [5.194, 0.178, 8.059], [0.514, 9.245, 5.394], [6.644, 5.122, 7.002], [0.252, 3.848, 5.502], [9.777, 5.136, 5.741], [3.949, 0.05, 11.828], [3.847, 6.333, 16.566], [8.309, 4.967, 5.019], [9.534, 4.248, 17.712], [5.71, 8.042, 21.768], [5.711, 5.323, 21.583], [2.213, 6.577, 23.165], [2.212, 5.324, 21.583], [4.16, 1.49, 19.224], [9.206, 5.156, 19.506], [5.708, 1.322, 23.156], [5.937, 9.619, 17.806], [3.958, 0.029, 23.521], [3.942, 6.79, 14.005], [7.459, 9.16, 22.054], [0.46, 3.915, 22.071], [2.207, 2.797, 21.774], [0.394, 5.071, 16.099], [7.456, 2.469, 23.591], [9.207, 1.322, 23.159], [9.209, 2.8, 21.778], [5.988, 4.513, 17.584], [5.888, 5.364, 19.355], [7.483, 9.368, 19.97], [7.459, 7.724, 23.587], [2.203, 0.074, 21.57], [9.214, 5.328, 21.589], [9.206, 0.075, 21.57], [2.212, 8.044, 21.767], [10.701, 6.518, 19.663], [0.457, 2.469, 23.592], [5.708, 0.071, 21.569], [7.379, 1.207, 18.86], [3.959, 3.912, 22.063], [0.557, 8.031, 18.384], [0.485, 4.01, 19.962], [7.478, 5.233, 16.238], [3.961, 7.726, 23.586], [2.277, 0.35, 19.42], [7.603, 1.48, 16.741], [0.41, 2.735, 18.315], [2.423, 7.202, 18.776], [3.959, 4.536, 19.645], [5.71, 6.576, 23.166], [2.039, 1.744, 17.913], [4.809, 1.882, 14.093], [3.908, 9.517, 19.842], [7.456, 0.027, 23.526], [3.963, 5.28, 23.538], [5.538, 7.231, 18.84], [9.221, 9.137, 18.024], [8.771, 0.835, 15.306], [3.96, 9.16, 22.05], [7.478, 4.167, 20.023], [1.859, 9.61, 17.79], [7.461, 5.281, 23.544], [1.181, 9.116, 14.732], [9.211, 8.047, 21.776], [0.443, 9.386, 19.972], [9.222, 0.158, 19.426], [5.71, 2.796, 21.772], [0.468, 5.281, 23.546], [2.206, 1.322, 23.158], [7.53, 3.172, 15.822], [5.671, 0.232, 19.469], [7.32, 8.189, 18.141], [7.232, 7.334, 16.332], [0.461, 9.162, 22.052], [0.455, 0.027, 23.527], [9.213, 6.579, 23.172], [2.071, 5.438, 19.459], [7.459, 3.914, 22.068], [9.564, 1.36, 17.691], [3.957, 2.47, 23.587], [0.464, 7.725, 23.585], [3.942, 3.1, 17.429], [2.808, 0.769, 12.646], [1.776, 5.768, 14.811], [9.202, 5.013, 15.09], [0.41, 1.37, 19.808], [2.451, 2.588, 13.792], [0.777, 0.267, 15.967], [0.672, 2.948, 15.458], [3.959, 8.35, 17.548], [5.962, 7.796, 14.306], [3.803, 4.176, 14.976], [1.771, 4.399, 17.71], [5.677, 3.783, 13.469], [9.204, 2.785, 14.14], [7.866, 6.36, 18.767], [1.932, 7.781, 13.2], [6.442, 5.49, 14.644], [2.978, 1.199, 15.596], [4.814, 9.703, 15.169], [7.331, 2.325, 12.792]]}, "notes_on_the_results": {"known_limit": "Where our DFT code holds a lanthanide's 4f shell in the core, it uses pslibrary's PAW files with an added f projector. That projector was set by agreement with VASP, so a repeat in VASP isn't wholly independent. "}, "run_times": ["melt and quench of 2 cells with the learned potential PET-MAD, 64 runs (164 atoms): 1,916 to 7,999 s each on 4 vCPUs (AMD EPYC, Intel Xeon).", "r²SCAN relaxation in VASP, 128 runs (164 atoms): 861 to 7,116 s each on 16 vCPUs (AMD EPYC, Intel Xeon).", "HSE06 single point in VASP, 4 runs (164 atoms): 1,146 to 2,007 s each on 16 vCPUs (AMD EPYC)."]}